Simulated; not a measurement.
{"formula": "C6H3ClF3NO", "space_group": "P2_1/c", "property": "Bader charges", "method": {"name": "r²SCAN+rVV10, with Bader's analysis of the density", "program": "our DFT code", "known_error": "In our tests on over 100 crystals, our DFT code's and VASP's mean charges of an element differed by 0.01 e in the median, and by about 0.3 e at most, in perchlorates, where our DFT code's match a calculation with all the electrons."}, "notes": ["Sites are numbered by element in the order of the structure's list, and are given only where an element's atoms differ by 0.05 e or more.", "A Bader charge is not an oxidation state: in a salt it's usually smaller, and in an alloy it also counts how the atoms share the space.", "Our own script averages the atoms' charges, and gives any maximum of the density on a bond between two like atoms of a non-metal or metalloid to those atoms.", "The remaining notes are on the crystal's structure and ground state.", "In a crystal of molecules, the gap in r²SCAN+rVV10 was typically 35 to 45% narrower than by G₀W₀ in our tests."], "values": {"mean_charges_e": {"C": 0.67, "H": 0.27, "O": -1.25, "N": -1.34, "Cl": -0.21, "F": -0.67}, "charges_of_unlike_sites_e": {"C1": 1.47, "C2": 0.07, "C3": 0.53, "C4": 0.04, "C5": 0.07, "C6": 1.84, "H1": 0.53, "H2": 0.14, "H3": 0.12}, "mean_basin_volumes_Å3": {"C": 8.0, "H": 4.7, "O": 17.6, "N": 13.4, "Cl": 29.8, "F": 15.2}}, "structure": {"cell": {"a": 10.637, "b": 8.342, "c": 7.792, "beta": 101.7}, "sites": [["C", "4e", 0.0925, 0.1161, 0.3733], ["C", "4e", 0.1954, 0.1961, 0.4914], ["C", "4e", 0.2001, 0.6328, 0.9731], ["C", "4e", 0.2925, 0.1134, 0.5955], ["C", "4e", 0.2953, 0.5554, 0.0867], ["C", "4e", 0.4033, 0.6459, 0.1953], ["H", "4e", 0.0374, 0.615, 0.7885], ["H", "4e", 0.1945, 0.7613, 0.9561], ["H", "4e", 0.367, 0.1773, 0.6847], ["O", "4e", 0.0006, 0.6817, 0.2211], ["N", "4e", 0.1049, 0.5487, 0.8729], ["Cl", "4e", 0.1886, 0.0981, 0.9941], ["F", "4e", 0.3787, 0.696, 0.7001], ["F", "4e", 0.4313, 0.5934, 0.3621], ["F", "4e", 0.4865, 0.1313, 0.366]], "relaxed_in": "r²SCAN+rVV10", "starting_structure": "a measured one from the Crystallography Open Database"}, "ground_state": {"method": "r²SCAN+rVV10", "program": "our DFT code", "energy_above_hull_meV_per_atom": 199, "magnetic_order": "none"}, "notes_on_the_results": {"notes": ["The remaining notes are on the crystal's structure and ground state.", "Its volume ends 6% smaller than in the measured structure from which it began. The calculation leaves out thermal and zero-point expansion."]}, "run_times": {"this_property": ["Our DFT code, r²SCAN+rVV10 single point with Bader charges (60 atoms, 60 k-points): 37 s on 16 vCPUs (Intel Xeon)."]}}